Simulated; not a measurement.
{"formula": "Sr2CrO5", "space_group": "C2/m", "property": "Seebeck coefficient against doping and temperature", "of": {"carriers": "holes"}, "method": {"name": "Boltzmann equation at a constant relaxation time, on r²SCAN's bands with spin–orbit coupling", "program": "The DFT code and BoltzTraP2 26.3.1", "known_error": "In our only tests with gaps over 1 eV in r²SCAN, on three oxides and TiCoSb, whose gaps reach 2.2 eV, it fell short of all 14 measured coefficients, typically by a third."}, "notes": ["BoltzTraP2 interpolated the bands from 201 k-points that symmetry leaves distinct, and misses further points near the edges by about 1 meV.", "Each mass is that of one parabolic band with as many holes and the same conductivity or Seebeck coefficient. Those are of the holes alone, and count the undoped crystal's own among them.", "While one sign of carrier conducts, the coefficient depends on how the relaxation time changes with energy, and not on its length. The second set of values has scattering in proportion to the density of states, which in doped crystals missed measurements by more, nearly always falling short, and sometimes had the wrong sign.", "The highest power factor is sought among the dopings of 10¹⁷ to 10²¹ per cm³ that give the coefficient the carriers' own sign, and leave the Fermi level within 0.5 eV of the gap.", "Doping only moves the Fermi level in the static crystal's bands, which is crude at 10²¹ per cm³. Phonon drag and polarons are left out, and whether the crystal can be so doped or so heated isn't calculated."], "caution": "Some of these results are doubtful; see the notes after them.", "structure": {"cell": {"a": 13.186, "b": 5.84, "c": 7.247, "beta": 112.35}, "sites": [["Sr", "4i", -0.0025, 0, 0.2423], ["Sr", "4i", 0.3508, 0, 0.8909], ["Cr", "4i", 0.3226, 0, 0.3567], ["O", "4g", 0, 0.2481, 0], ["O", "4i", 0.2018, 0, 0.3695], ["O", "4i", 0.4139, 0, 0.5836], ["O", "8j", 0.1659, 0.2699, 0.7689]], "relaxed_in": "r²SCAN", "starting_structure": "a calculated one from the Open Quantum Materials Database"}, "values": {"net_doping_per_cm3": [1e+18, 1e+19, 1e+20, 1e+21], "seebeck_coefficient_microvolt_per_K": {"300 K": [701, 503, 306, 111], "600 K": [748, 550, 352, 148], "900 K": [552, 555, 371, 166]}, "seebeck_coefficient_with_scattering_by_density_of_states_microvolt_per_K": {"300 K": [689, 491, 300, 141], "600 K": [776, 578, 380, 182], "900 K": [685, 593, 400, 195]}, "seebeck_coefficient_by_axis_microvolt_per_K": {"best conducting": {"300 K": [708, 510, 312, 115], "600 K": [752, 554, 356, 151], "900 K": [614, 563, 373, 168]}, "second": {"300 K": [635, 437, 238, 28], "600 K": [668, 476, 277, 68], "900 K": [-151, 381, 302, 101]}, "third": {"300 K": [625, 427, 228, 23], "600 K": [660, 472, 273, 67], "900 K": [-288, 320, 298, 95]}}, "conductivity_over_relaxation_time_1e18_per_ohm_m_s": {"300 K": [0.0096, 0.096, 0.95, 9.0], "600 K": [0.009, 0.089, 0.89, 8.6], "900 K": [0.028, 0.091, 0.85, 8.3]}, "conductivity_over_relaxation_time_by_axis_1e18_per_ohm_m_s": {"best conducting": {"300 K": [0.026, 0.26, 2.6, 26], "600 K": [0.025, 0.25, 2.5, 25], "900 K": [0.076, 0.26, 2.5, 24]}, "second": {"300 K": [0.0022, 0.022, 0.21, 1.1], "600 K": [0.0012, 0.012, 0.11, 0.72], "900 K": [0.0051, 0.0092, 0.077, 0.55]}, "third": {"300 K": [0.00049, 0.0049, 0.045, 0.21], "600 K": [0.00025, 0.0024, 0.023, 0.14], "900 K": [0.0013, 0.002, 0.016, 0.11]}}, "undoped_seebeck_coefficient_microvolt_per_K": {"600 K": 696, "900 K": 515}, "undoped_seebeck_coefficient_with_scattering_by_density_of_states_microvolt_per_K": {"600 K": 978, "900 K": 693}, "undoped_seebeck_coefficient_by_axis_microvolt_per_K": {"best conducting": {"600 K": 850, "900 K": 601}, "second": {"600 K": -335, "900 K": -275}, "third": {"600 K": -518, "900 K": -392}}, "undoped_conductivity_over_relaxation_time_1e18_per_ohm_m_s": {"600 K": 0.00047, "900 K": 0.023}, "undoped_conductivity_over_relaxation_time_by_axis_1e18_per_ohm_m_s": {"best conducting": {"600 K": 0.0012, "900 K": 0.063}, "second": {"600 K": 0.00014, "900 K": 0.0052}, "third": {"600 K": 4e-05, "900 K": 0.0014}}, "undoped_carriers_of_each_sign_per_cm3": {"600 K": 4.5e+16, "900 K": 2.4e+18}, "fermi_level_below_the_valence_band_top_eV": {"300 K": [-0.15, -0.09, -0.03, 0.06], "600 K": [-0.34, -0.23, -0.1, 0.04], "900 K": [-0.47, -0.37, -0.19, 0.02]}, "conductivity_mass_in_electron_masses": {"300 K": [2.9, 2.9, 3.0, 3.1], "600 K": [3.1, 3.1, 3.2, 3.3], "900 K": [3.3, 3.3, 3.3, 3.4]}, "seebeck_mass_in_electron_masses": {"300 K": [5.0, 5.0, 4.9, 4.1], "600 K": [3.6, 3.6, 3.6, 3.0], "900 K": [2.8, 2.8, 2.8, 2.4]}, "highest_power_factor_over_relaxation_time_1e10_W_per_m_K2_s": {"300 K": 13, "600 K": 20, "900 K": 23}, "doping_at_that_power_factor_per_cm3": {"300 K": 5e+20, "600 K": 7e+20, "900 K": 8e+20}, "seebeck_coefficient_at_that_power_factor_microvolt_per_K": {"300 K": 173, "600 K": 183, "900 K": 188}, "gap_of_these_bands_eV": 1.09}, "ground_state": {"method": "r²SCAN", "program": "dft", "energy_above_hull_meV_per_atom": 61, "magnetic_order": "none"}, "notes_on_the_results": {"notes": ["The undoped crystal's own electrons and holes change the coefficient by 10 μV/K or more up to 10¹⁹ per cm³ at 900 K, and the second set's often at heavier doping and lower temperature too. Those values hang on the gap, and on giving electrons and holes the same relaxation time. r²SCAN usually makes a gap too narrow. HSE06 gives these bands a gap of 2.13 eV.", "The bands have a gap of 1.09 eV, against a gap of 1.10 eV without spin–orbit coupling.", "Within 0.3 eV of their top, the valence bands have maxima at the zone-boundary point k = (1, 0, −0.5) (one valley). Here k is in the reciprocal axes of the conventional cell. Valleys with a barrier of under 15 meV between them count as one.", "The undoped values hang on the gap, and the coefficient above all on the assumption that electrons and holes have the same relaxation time. At 600 K they hold only for a perfect crystal, since a real one's defects can outnumber so few carriers. At 600 K the coefficient can be tens of μV/K off, since the sums count no state over 18 kT from the Fermi level. At 300 K the gap is too wide for the sums to give them.", "The values without an axis are for grains of all orientations side by side. In so low a symmetry the axes are the conductivity's principal ones, which are found anew at each doping and temperature. It can conduct under 5% as well along the second and along the third as it does at best, so the coefficient there is of little use, and a few carriers of the other sign can set it.", "The remaining notes are on the crystal's structure and ground state.", "At its size, the gap in r²SCAN is typically 20 to 40% too narrow, by our tests, and can be under half the real one."]}, "run_times": {"this_property": ["r²SCAN+SOC single point with band energies, 2 runs (16 atoms, 48 k-points): 29 s (bands at 53 k-points) and 63 s (bands at 188 k-points) on 16 vCPUs (Intel Xeon).", "BoltzTraP2, band interpolation and Boltzmann transport (16 atoms, 10 bands, 201 irreducible k-points): 4 s on 4 vCPUs (Intel Xeon).", "BoltzTraP2, band interpolation and search for valleys (16 atoms, 10 bands, 201 irreducible k-points): 2 s on 4 vCPUs (Intel Xeon).", "Together these used 25 vCPU-minutes."]}}